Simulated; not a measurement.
{"material": "amorphous SiO₂/largely crystalline HfO₂ with an oxide layer of Gd", "family": "dipole layers between amorphous silica and largely crystalline hafnia", "design": {"dopant": "Gd", "codopant": null, "share": 50}, "added_cations_1e14_per_cm2": {"Gd": 7.26}, "method": "Learned potentials made this structure. NEP89 quenched the two films, and PET-MAD relaxed them, and then, with every mass set to 25 u, melted the middle of the stack at 5000 K, held it at 3200 K for 4.5 ps, cooled it to 1400 K in 9 ps and then to 100 K, and relaxed it. r²SCAN in VASP at 420 eV (PAW, Γ point, dipole correction) then relaxed it for up to 12 steps, towards 0.12 eV/Å. Atoms tagged 0 stayed where the potentials put them, and those tagged 2 moved as one body. A threshold shift is the vacuum step of a blank, which is the same stack with a layer of HfO₂, less this stack's. The learned potential is poor for open 4f shells, so it melted Y in place of Gd, and only the DFT relaxation tells the two apart. There Gd is trivalent, with its 4f electrons held in the core, so their levels are left out of the gap. Our DFT code has no PAW file of Eu, Gd or Yb with 4f in the core, so VASP calculated these cells. The undoped ones are our DFT code's.", "check_against_measurements": "This method missed its check: for six elements, differences between mean shifts were 0.32 V off, where 0.25 was allowed and predicting no change gives 0.44. That supports a large change's direction, and not its size. The other quantities are unchecked. Measured with Gd alone, in other stacks: about −0.35 V from a cap of unknown dose, though +0.11 V without the gate's silicon overlayer (Caraveo-Frescas et al., Applied Physics Letters, 2012).", "limits": "There is no silicon channel, gate metal or fixed charge, and the layer was put at the interface by hand. The potentials have no explicit long-range electrostatics. PET-MAD's energies favour large dipoles more than r²SCAN's do, so it probably exaggerates differences between layers. The slab's free faces can set its gap. The melt's height is fixed by an assumed volume for each oxide, which the added thickness mostly repeats.", "note": "This is one small glass. Its step scatters from glass to glass by 0.6 to 1.2 V, depending on the layer, so only the mean of many is a prediction. A state's shares are of its weight inside VASP's PAW spheres, and another division would give other shares.", "zero_of_the_shifts": "The blank only adds HfO₂ to HfO₂, which should shift nothing, yet its vacuum step lies 0.26 ± 0.05 V from that of the stack with no layer, for an unknown cause. So the zero of these shifts is unsure by about that much, and those from the blank were mostly more negative than the measured ones.", "threshold_shift_of_all_cells_V": {"mean": -0.396, "standard_error": 0.07, "cells": 127, "mean_from_the_stack_with_no_layer": -0.132}, "r2SCAN": {"vacuum_step_hafnia_less_silica_eV": -0.721, "slab_gap_eV": 4.514, "highest_filled_state_shares": {"O": 0.95, "Si": 0.0, "Hf": 0.03, "Gd": 0.01}, "lowest_empty_state_shares": {"O": 0.33, "Si": 0.17, "Hf": 0.2, "Gd": 0.3}, "threshold_shift_V": -1.282, "largest_force_left_eV_per_angstrom": 0.321, "dopants": {"Gd": {"effective_coordination_number": 5.88, "oxygen_bond_angstrom": 2.337, "share_of_its_oxygens_on_Si": 0.7, "share_of_its_oxygens_on_Hf": 0.37}}, "Si_O_Si_bridges": 38, "oxygens_on_one_Si": 20, "O_O_bonds": 0}, "structure_from_the_learned_potentials": {"cell_angstrom": [10.5, 10.5, 30.0], "elements": "O O Si O Si Si Si O O O O Si O O O O O O O Si O Si O Si O Si Si O O Si O Si O O O O O Si O O Si O Si Si O O Si O O O O Si Si O O O Si O Si O O O O O O O O Si O Si Si O Hf O O Hf O Hf O O Hf O Hf O O O O O Hf Hf O O Hf O O O O Hf O O Hf O O O O O O O Hf Hf O O O O Hf O Hf O Hf Hf O O Hf Hf Hf O O Hf O O Hf O Hf O O O O Hf O Hf O O O O O O Gd O Gd O Gd O Gd Gd O O O O O O Gd O Gd Gd", "tags": "01110001101101101001010101101101101111000100010111111011000110001001110122111111122221211221121121211211112212212122222112221121222221112211212111111111111111111111", "positions_angstrom": [[1.367, 3.552, 9.328], [9.031, 2.935, 15.861], [6.845, 4.835, 9.93], [4.771, 4.238, 13.031], [2.68, 0.043, 7.533], [1.785, 3.06, 7.832], [7.221, 2.867, 6.217], [2.567, 8.759, 13.428], [6.71, 9.268, 12.049], [1.906, 1.447, 7.765], [7.882, 0.98, 11.041], [2.682, 7.795, 12.098], [5.672, 4.278, 8.92], [9.566, 2.612, 12.109], [5.49, 7.806, 14.149], [3.459, 10.0, 8.879], [8.458, 5.171, 17.281], [0.466, 3.497, 6.907], [2.461, 7.602, 8.858], [3.844, 2.679, 16.995], [6.526, 1.433, 5.815], [3.794, 7.992, 17.278], [8.234, 2.994, 7.569], [7.731, 9.889, 10.886], [9.153, 5.465, 6.839], [4.468, 5.207, 11.783], [8.294, 4.408, 15.912], [6.089, 9.77, 7.049], [7.234, 2.213, 13.256], [6.757, 8.699, 13.606], [8.081, 5.749, 9.157], [0.214, 9.055, 11.189], [0.274, 7.25, 14.691], [5.876, 3.805, 6.43], [0.79, 4.634, 11.712], [0.774, 10.226, 12.182], [5.842, 5.667, 10.993], [1.95, 3.888, 10.783], [10.291, 7.312, 8.152], [7.688, 7.738, 7.627], [4.943, 3.433, 7.74], [0.822, 3.171, 14.091], [8.811, 6.591, 7.96], [9.366, 3.856, 6.687], [3.839, 0.305, 6.385], [3.643, 8.539, 11.013], [5.399, 0.698, 6.782], [1.894, 2.565, 11.83], [9.014, 5.472, 14.819], [3.494, 6.425, 12.361], [4.578, 4.132, 17.082], [9.166, 7.138, 14.844], [7.952, 2.396, 11.842], [5.242, 8.067, 8.839], [7.492, 3.625, 10.83], [3.434, 4.484, 10.711], [3.756, 8.474, 9.411], [8.5, 3.417, 5.297], [6.584, 8.789, 8.217], [2.756, 0.638, 13.943], [2.856, 8.235, 15.987], [1.533, 9.385, 7.236], [3.312, 3.668, 7.53], [7.314, 9.8, 9.266], [6.568, 9.971, 14.687], [0.505, 9.265, 9.629], [5.182, 1.82, 7.972], [0.464, 3.207, 12.523], [6.776, 4.106, 15.436], [1.526, 10.103, 13.624], [1.046, 8.33, 8.415], [9.097, 9.05, 11.245], [8.436, 9.808, 23.169], [4.938, 0.743, 24.696], [6.688, 4.417, 19.122], [1.261, 0.25, 19.29], [3.19, 10.042, 19.402], [5.062, 5.518, 18.878], [8.126, 0.272, 17.065], [1.38, 10.395, 17.331], [10.259, 2.978, 20.519], [10.184, 5.676, 22.887], [1.432, 4.556, 23.173], [3.186, 0.42, 22.884], [3.184, 5.667, 22.878], [10.07, 9.53, 19.034], [10.186, 0.425, 22.876], [10.09, 6.954, 18.954], [1.32, 5.713, 19.168], [6.686, 7.143, 24.269], [1.434, 0.742, 24.697], [2.833, 7.666, 18.546], [5.014, 0.447, 19.442], [1.432, 3.184, 24.647], [8.529, 1.834, 20.697], [4.834, 7.071, 20.267], [4.931, 3.185, 24.651], [8.476, 5.611, 19.249], [3.184, 3.141, 22.691], [6.704, 9.62, 19.091], [6.714, 2.996, 20.578], [8.433, 5.995, 24.703], [1.31, 9.561, 21.021], [1.453, 4.314, 21.053], [1.496, 7.08, 20.675], [1.59, 1.885, 20.452], [10.185, 8.398, 22.69], [6.685, 8.396, 22.686], [6.705, 8.148, 20.539], [10.186, 7.146, 24.275], [4.935, 5.994, 24.692], [5.015, 9.525, 21.043], [10.186, 3.149, 22.689], [8.455, 4.315, 20.987], [3.186, 7.14, 24.265], [3.185, 8.393, 22.682], [10.187, 1.892, 24.271], [6.687, 0.424, 22.879], [6.686, 1.89, 24.274], [3.24, 3.175, 20.548], [10.193, 1.619, 18.713], [8.436, 0.742, 24.697], [1.435, 9.807, 23.168], [3.186, 1.89, 24.275], [10.095, 8.186, 20.594], [4.973, 4.327, 20.989], [8.435, 8.437, 24.642], [3.169, 8.332, 20.551], [4.934, 8.435, 24.64], [8.437, 3.184, 24.644], [4.935, 4.552, 23.172], [6.686, 5.671, 22.881], [8.436, 4.559, 23.174], [4.697, 1.8, 15.794], [6.943, 7.022, 18.751], [8.411, 9.58, 20.981], [1.438, 8.436, 24.641], [4.937, 9.806, 23.168], [4.872, 1.8, 20.869], [8.427, 0.473, 19.175], [1.437, 5.994, 24.698], [1.236, 6.065, 17.168], [6.68, 3.145, 22.693], [8.391, 7.01, 20.863], [8.14, 7.831, 13.783], [3.803, 2.012, 18.5], [0.33, 1.488, 16.311], [3.013, 4.877, 14.8], [1.017, 5.203, 15.289], [4.811, 9.31, 17.158], [5.003, 5.462, 15.173], [6.665, 1.644, 19.009], [7.08, 8.794, 17.082], [3.17, 2.833, 14.028], [1.113, 7.723, 11.605], [0.49, 10.199, 14.848], [8.896, 7.867, 16.269], [2.309, 2.67, 16.338], [4.825, 6.722, 17.108], [10.27, 4.386, 19.113], [7.066, 1.749, 15.344], [3.164, 4.755, 19.19], [4.209, 9.704, 14.966], [0.642, 8.309, 16.798]]}, "structure_after_r2SCAN": {"cell_angstrom": [10.5, 10.5, 30.0], "elements": "O O Si O Si Si Si O O O O Si O O O O O O O Si O Si O Si O Si Si O O Si O Si O O O O O Si O O Si O Si Si O O Si O O O O Si Si O O O Si O Si O O O O O O O O Si O Si Si O Hf O O Hf O Hf O O Hf O Hf O O O O O Hf Hf O O Hf O O O O Hf O O Hf O O O O O O O Hf Hf O O O O Hf O Hf O Hf Hf O O Hf Hf Hf O O Hf O O Hf O Hf O O O O Hf O Hf O O O O O O Gd O Gd O Gd O Gd Gd O O O O O O Gd O Gd Gd", "tags": "01110001101101101001010101101101101111000100010111111011000110001001110122111111122221211221121121211211112212212122222112221121222221112211212111111111111111111111", "positions_angstrom": [[1.367, 3.552, 9.328], [9.106, 3.271, 15.664], [6.841, 4.884, 9.908], [4.831, 4.348, 12.903], [2.68, 0.043, 7.533], [1.785, 3.06, 7.832], [7.221, 2.867, 6.217], [2.639, 8.949, 13.355], [6.71, 9.464, 11.999], [1.906, 1.447, 7.765], [7.948, 1.081, 10.953], [2.711, 7.904, 12.105], [5.672, 4.278, 8.92], [9.616, 2.7, 12.025], [5.616, 8.02, 14.091], [3.459, 10.0, 8.879], [8.756, 5.526, 17.033], [0.466, 3.497, 6.907], [2.461, 7.602, 8.858], [3.939, 3.014, 16.825], [6.526, 1.433, 5.815], [3.977, 8.312, 17.126], [8.234, 2.994, 7.569], [7.763, 9.992, 10.845], [9.153, 5.465, 6.839], [4.488, 5.344, 11.7], [8.395, 4.749, 15.699], [6.089, 9.77, 7.049], [7.276, 2.327, 13.182], [6.862, 8.921, 13.545], [8.081, 5.749, 9.157], [0.221, 9.114, 11.19], [0.447, 7.417, 14.549], [5.876, 3.805, 6.43], [0.788, 4.753, 11.658], [0.783, 10.329, 12.114], [5.854, 5.793, 10.9], [1.956, 4.017, 10.741], [10.291, 7.312, 8.152], [7.688, 7.738, 7.627], [4.943, 3.433, 7.74], [0.846, 3.251, 14.037], [8.811, 6.591, 7.96], [9.366, 3.856, 6.687], [3.839, 0.305, 6.385], [3.661, 8.614, 10.994], [5.399, 0.698, 6.782], [1.941, 2.706, 11.787], [9.076, 5.752, 14.547], [3.574, 6.56, 12.361], [4.703, 4.44, 16.86], [9.333, 7.395, 14.663], [8.007, 2.482, 11.776], [5.242, 8.067, 8.839], [7.5, 3.703, 10.803], [3.408, 4.679, 10.633], [3.756, 8.474, 9.411], [8.5, 3.417, 5.297], [6.584, 8.789, 8.217], [2.722, 0.836, 13.856], [3.054, 8.496, 15.822], [1.533, 9.385, 7.236], [3.312, 3.668, 7.53], [7.314, 9.8, 9.266], [6.704, 10.188, 14.632], [0.505, 9.265, 9.629], [5.182, 1.82, 7.972], [0.491, 3.321, 12.474], [6.856, 4.47, 15.305], [1.551, 10.238, 13.55], [1.046, 8.33, 8.415], [9.106, 9.133, 11.216], [8.714, 10.222, 22.876], [5.216, 1.157, 24.404], [6.974, 4.773, 18.835], [1.55, 0.651, 19.021], [3.464, 10.442, 19.203], [5.332, 5.876, 18.728], [8.45, 0.629, 16.828], [1.696, 10.758, 17.091], [10.522, 3.365, 20.251], [10.461, 6.09, 22.595], [1.709, 4.97, 22.88], [3.464, 0.834, 22.592], [3.462, 6.081, 22.586], [10.357, 9.912, 18.76], [10.464, 0.839, 22.584], [10.378, 7.334, 18.714], [1.596, 6.096, 19.013], [6.963, 7.557, 23.977], [1.711, 1.156, 24.405], [2.982, 8.063, 18.382], [5.277, 0.818, 19.215], [1.709, 3.598, 24.354], [8.779, 2.24, 20.413], [5.086, 7.492, 20.015], [5.208, 3.599, 24.358], [8.75, 5.996, 18.993], [3.461, 3.555, 22.398], [6.975, 9.999, 18.841], [6.993, 3.374, 20.293], [8.71, 6.409, 24.411], [1.568, 9.977, 20.746], [1.71, 4.71, 20.784], [1.739, 7.488, 20.497], [1.853, 2.3, 20.176], [10.462, 8.812, 22.398], [6.962, 8.81, 22.394], [6.972, 8.536, 20.276], [10.463, 7.56, 23.983], [5.212, 6.408, 24.4], [5.306, 9.928, 20.779], [10.464, 3.563, 22.397], [8.718, 4.718, 20.713], [3.463, 7.554, 23.973], [3.462, 8.807, 22.389], [10.464, 2.306, 23.978], [6.964, 0.838, 22.587], [6.963, 2.304, 23.982], [3.5, 3.546, 20.29], [10.448, 1.981, 18.485], [8.714, 1.156, 24.404], [1.712, 10.221, 22.876], [3.463, 2.304, 23.982], [10.372, 8.587, 20.331], [5.262, 4.738, 20.694], [8.712, 8.851, 24.35], [3.412, 8.737, 20.316], [5.212, 8.849, 24.348], [8.714, 3.598, 24.352], [5.212, 4.966, 22.879], [6.963, 6.085, 22.588], [8.713, 4.973, 22.882], [4.739, 2.05, 15.647], [7.186, 7.372, 18.524], [8.692, 9.993, 20.701], [1.715, 8.85, 24.349], [5.214, 10.22, 22.876], [5.166, 2.213, 20.602], [8.694, 0.837, 18.937], [1.715, 6.408, 24.406], [1.553, 6.385, 17.032], [6.958, 3.559, 22.401], [8.667, 7.425, 20.584], [8.279, 8.119, 13.648], [3.988, 2.361, 18.329], [0.358, 1.717, 16.092], [3.015, 5.099, 14.614], [1.047, 5.318, 15.306], [4.966, 9.644, 17.03], [5.01, 5.817, 14.99], [6.921, 2.008, 18.719], [7.272, 9.127, 16.824], [3.246, 3.031, 13.912], [1.139, 7.802, 11.628], [0.509, 10.287, 14.767], [9.08, 8.125, 16.091], [2.391, 3.007, 16.226], [4.997, 7.043, 16.992], [10.535, 4.775, 18.872], [7.148, 2.067, 15.302], [3.431, 5.139, 18.989], [4.311, 10.03, 14.838], [0.818, 8.595, 16.662]]}, "run_times": ["melt and quench of 2 cells with the learned potential PET-MAD, 64 runs (164 atoms): 2,354 to 4,982 s each on 4 vCPUs (AMD EPYC, Intel Xeon).", "r²SCAN relaxation in VASP, 128 runs (164 atoms): 1,077 to 14,718 s each on 16 vCPUs (AMD EPYC, Intel Xeon).", "HSE06 single point in VASP, 4 runs (164 atoms): 1,086 to 1,858 s each on 16 vCPUs (AMD EPYC)."]}